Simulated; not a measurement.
{"formula": "CsI3", "space_group": "Pnma", "property": "large polarons", "method": {"name": "r²SCAN+rVV10, by Fröhlich's model and Feynman's solution of it, from the band masses, the Born charges and the vibrations at Γ, with the response to a field in r²SCAN", "program": "dft", "known_error": "In our tests on six simple semiconductors and halides, the electrons' coupling lay within 20% of the value that follows from measurements in five (listed by Devreese, arXiv:cond-mat/0004497) and was half of it in CuCl (whose measured phonon we took from memory), and holes, edges of d or f bands and compounds of Pb, Bi or Po weren't tested."}, "notes": ["Spin–orbit coupling is left out. Where an edge is made of the levels of I, other than s levels, it can change that carrier's mass severalfold, and the other values change with the mass.", "Masses are in electron masses, at the polar phonons' energy from each band edge, and α is the Fröhlich coupling. The model leaves out short-range forces, which can trap a carrier whatever its α.", "Here k is in the reciprocal vectors of the cell that is given.", "The remaining notes are on the crystal's structure and ground state.", "The gap of a halide in r²SCAN+rVV10 is typically 25 to 35% too narrow, by our tests.", "With spin–orbit coupling a gap in r²SCAN+rVV10 is usually too narrow, so it needn't be nearer the real one than the gap without."], "caution": "Some of these results are doubtful; see the notes after them.", "structure": {"cell": {"a": 10.94, "b": 6.756, "c": 10.054}, "sites": [["Cs", "4c", 0.1724, 0.25, 0.0316], ["I", "4c", 0.1246, 0.25, 0.5486], ["I", "4c", 0.3368, 0.25, 0.3562], ["I", "4c", 0.4274, 0.25, 0.7613]], "relaxed_in": "r²SCAN+rVV10", "starting_structure": "a measured one from the Crystallography Open Database"}, "values": {"electron_frohlich_coupling": null, "electron_polaron_binding_meV": null, "electron_polaron_mass_m_e": null, "hole_frohlich_coupling": null, "hole_polaron_binding_meV": null, "hole_polaron_mass_m_e": null, "mean_longitudinal_polar_phonon_meV": null}, "ground_state": {"method": "r²SCAN+rVV10", "program": "dft", "energy_above_hull_meV_per_atom": 0, "magnetic_order": "none"}, "notes_on_the_results": {"notes": ["A polar vibration is so soft that the coupling depends on small errors in the forces. The lowest polar one lies at 27 cm⁻¹, and its kinetic energy is 72% I and 28% Cs. Adding (2.5 meV)² to the square of each vibration's energy changes the coupling by more than our limit of 8%.", "ε∞ is 4.27 and ε₀ is 7.16, and 1/ε∞ − 1/ε₀, as a mean over directions, is 0.0937. The longitudinal polar modes that screen most lie between 7 and 20 meV. Of all this, only ε∞ counts as a value.", "Electrons, at the zone-boundary point k = (0, 0, 0.5): the conductivity mass is 1.6, and α uses ⟨√m⟩² = 1.8, over 2 bands. Summed over the polar modes, α is 4.58, and with a mean phonon of 11 meV the length √(ħ/2mω) is 13.9 Å. The polaron is bound by 53.6 meV, and its mass is 6.7. With the band's anisotropy, the coupling is taken to add to the polaron's mass as α = 5.09 would in a round band. The bands' mixing, which is left out, would make the polaron heavier. By direction and band, the masses run from about 0.76 to 4.3 or more, so one mass stands for them only roughly. None of these numbers for the electrons counts as a value, since they rest on that soft vibration, and since in r²SCAN+rVV10 another valley at a point near k = (0.46, 0, 0), or a flat stretch of the band, lies within 0.05 eV of their edge, and the model leaves that out.", "Holes, at a point near k = (0, 0.33, 0): the conductivity mass is 3.0, and α uses ⟨√m⟩² = 2.9. Summed over the polar modes, α is 5.72, and with a mean phonon of 11 meV the length √(ħ/2mω) is 10.9 Å. The polaron is bound by 70.3 meV, and its mass is 31. With the band's anisotropy, the coupling is taken to add to the polaron's mass as α = 6.61 would in a round band. The polaron's binding and mass are unsure, since so strongly coupled a carrier may well trap itself and hop, which a large polaron's model doesn't describe. None of these numbers for the holes counts as a value, since they rest on that soft vibration."]}, "run_times": {"this_property": ["r²SCAN+rVV10 finite-difference Γ-point phonons with their ground state (16 atoms, 24 k-points): 2.0 min on 16 vCPUs (AMD EPYC).", "r²SCAN DFPT permittivity and Born charges with their ground state (16 atoms, 24 k-points, further k-points of its own for the field's response): 26 s on 16 vCPUs (AMD EPYC).", "r²SCAN+rVV10 single point with band energies, 2 runs (16 atoms, 16 k-points): 21 s (bands at 56 k-points) and 34 s (bands at 98 k-points) on 16 vCPUs (AMD EPYC).", "r²SCAN+rVV10 single point with band energies, 2 runs (16 atoms, 16 k-points): 20 s (bands at 4 k-points) and 20 s (bands at 7 k-points) on 4 vCPUs (AMD EPYC).", "Together these used 57 vCPU-minutes."]}}